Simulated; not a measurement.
{"material": "amorphous SiO₂/largely crystalline HfO₂ with an oxide layer of 50% Gd and 50% P", "family": "dipole layers between amorphous silica and largely crystalline hafnia", "design": {"dopant": "P", "codopant": "Gd", "share": 50}, "added_cations_1e14_per_cm2": {"Gd": 3.63, "P": 3.63}, "method": "Learned potentials made this structure. NEP89 quenched the two films, and PET-MAD relaxed them, and then, with every mass set to 25 u, melted the middle of the stack at 5000 K, held it at 3200 K for 4.5 ps, cooled it to 1400 K in 9 ps and then to 100 K, and relaxed it. r²SCAN in VASP at 420 eV (PAW, Γ point, dipole correction) then relaxed it for up to 12 steps, towards 0.12 eV/Å. Atoms tagged 0 stayed where the potentials put them, and those tagged 2 moved as one body. A threshold shift is the vacuum step of a blank, which is the same stack with a layer of HfO₂, less this stack's. The learned potential is poor for open 4f shells, so it melted Y in place of Gd, and only the DFT relaxation tells the two apart. There Gd is trivalent, with its 4f electrons held in the core, so their levels are left out of the gap. In trials with P alone, no chain of bonds joined the silica to the hafnia in 3 of 16 cells. The shift of such a cell is that of two separate faces with the oxide between them, and not of a bonded gate stack. Our DFT code has no PAW file of Eu, Gd or Yb with 4f in the core, so VASP calculated these cells. The undoped ones are our DFT code's.", "check_against_measurements": "This method missed its check: for six elements, differences between mean shifts were 0.32 V off, where 0.25 was allowed and predicting no change gives 0.44. That supports a large change's direction, and not its size. The other quantities are unchecked. Measured with Gd alone, in other stacks: about −0.35 V from a cap of unknown dose, though +0.11 V without the gate's silicon overlayer (Caraveo-Frescas et al., Applied Physics Letters, 2012). No measured shift was compared for P.", "limits": "There is no silicon channel, gate metal or fixed charge, and the layer was put at the interface by hand. The potentials have no explicit long-range electrostatics. PET-MAD's energies favour large dipoles more than r²SCAN's do, so it probably exaggerates differences between layers. The slab's free faces can set its gap. The melt's height is fixed by an assumed volume for each oxide, which the added thickness mostly repeats.", "note": "This is one small glass. Its step scatters from glass to glass by 0.6 to 1.2 V, depending on the layer, so only the mean of many is a prediction. A state's shares are of its weight inside VASP's PAW spheres, and another division would give other shares.", "zero_of_the_shifts": "The blank only adds HfO₂ to HfO₂, which should shift nothing, yet its vacuum step lies 0.26 ± 0.05 V from that of the stack with no layer, for an unknown cause. So the zero of these shifts is unsure by about that much, and those from the blank were mostly more negative than the measured ones.", "threshold_shift_of_all_cells_V": {"mean": -0.364, "standard_error": 0.089, "cells": 127, "mean_from_the_stack_with_no_layer": -0.092}, "r2SCAN": {"vacuum_step_hafnia_less_silica_eV": -0.946, "slab_gap_eV": 4.295, "highest_filled_state_shares": {"O": 0.96, "Si": 0.0, "Hf": 0.01, "Gd": 0.03, "P": 0.0}, "lowest_empty_state_shares": {"O": 0.15, "Si": 0.0, "Hf": 0.85, "Gd": 0.0, "P": 0.0}, "threshold_shift_V": 0.172, "largest_force_left_eV_per_angstrom": 0.292, "dopants": {"Gd": {"effective_coordination_number": 5.69, "oxygen_bond_angstrom": 2.305, "share_of_its_oxygens_on_Si": 0.04, "share_of_its_oxygens_on_Hf": 0.57}, "P": {"effective_coordination_number": 3.95, "oxygen_bond_angstrom": 1.54, "share_of_its_oxygens_on_Si": 0.0, "share_of_its_oxygens_on_Hf": 0.44}}, "Si_O_Si_bridges": 48, "oxygens_on_one_Si": 0, "O_O_bonds": 0}, "structure_from_the_learned_potentials": {"cell_angstrom": [10.5, 10.5, 30.0], "elements": "O O O O O O Si O O O O Si O Si O O O O O O Si Si O O O Si O O Si Si O O Si O O O Si Si O O O Si O Si O Si O O O O O Si Si Si O O Si Si O Si O Si O Si O O O Si O O O Si O O O Hf O O O Hf Hf Hf O O O Hf Hf O O O O O O O O O O O Hf O O Hf O Hf O Hf O O Hf Hf O O Hf O O Hf Hf Hf O O O O O Hf Hf Hf O O O O O O Hf O O O Hf Hf O O Hf Hf O O O Gd O O O O O O O P O O P O O Gd Gd O O P O P O Gd", "tags": "100011010110110101000100011010111101001101001011100110001101101100100010121122221211212212122221111112212112212121122112222121111212211211122212111111111111111111111111", "positions_angstrom": [[0.107, 5.562, 12.574], [0.661, 9.747, 8.223], [6.392, 0.08, 5.958], [7.056, 6.276, 7.848], [9.244, 1.104, 11.818], [6.576, 4.417, 9.687], [3.548, 4.322, 8.47], [1.183, 0.297, 12.616], [1.014, 5.761, 5.6], [1.775, 9.187, 10.647], [7.147, 5.688, 11.935], [2.032, 4.522, 5.899], [4.014, 6.838, 11.696], [6.539, 9.374, 10.0], [0.21, 8.219, 6.105], [8.618, 2.104, 9.505], [8.786, 9.761, 6.948], [3.618, 5.366, 9.675], [6.623, 9.384, 8.372], [3.448, 2.837, 9.117], [7.683, 5.137, 8.778], [4.626, 8.306, 11.964], [4.848, 4.446, 7.5], [6.923, 8.059, 6.022], [3.56, 4.6, 5.247], [10.324, 6.057, 9.554], [4.989, 4.304, 11.735], [0.083, 6.417, 8.011], [1.556, 10.274, 9.472], [8.781, 2.547, 7.972], [7.408, 8.111, 10.576], [2.496, 4.7, 12.003], [1.851, 9.348, 12.261], [3.406, 9.131, 12.696], [0.452, 0.403, 5.844], [0.598, 2.918, 12.052], [10.4, 6.648, 6.401], [6.131, 1.59, 6.525], [0.656, 4.769, 10.112], [8.82, 7.543, 12.665], [1.228, 3.154, 5.45], [0.945, 4.452, 11.697], [7.602, 1.926, 7.084], [0.953, 1.858, 6.411], [0.084, 7.27, 10.604], [5.069, 4.354, 5.894], [8.763, 5.756, 9.789], [5.037, 9.102, 10.592], [7.256, 2.875, 11.642], [2.431, 1.623, 7.02], [10.278, 2.245, 7.465], [0.345, 1.359, 11.684], [7.989, 1.598, 10.906], [3.51, 1.493, 8.213], [5.62, 2.829, 5.573], [5.017, 1.381, 7.679], [7.338, 7.308, 12.017], [6.544, 4.309, 11.313], [8.871, 6.285, 5.915], [3.796, 5.304, 11.289], [0.82, 1.059, 10.151], [7.275, 6.494, 6.256], [3.944, 6.223, 17.237], [10.312, 7.128, 12.199], [2.263, 4.556, 7.511], [8.531, 4.134, 7.84], [7.03, 0.323, 10.601], [10.399, 9.663, 6.777], [6.222, 5.468, 5.501], [3.064, 0.186, 9.022], [0.883, 8.156, 12.969], [7.186, 9.444, 6.837], [2.343, 6.814, 19.308], [4.054, 10.28, 24.741], [9.857, 9.812, 17.973], [9.283, 7.977, 20.687], [9.291, 2.634, 22.739], [7.551, 7.84, 24.695], [7.556, 10.283, 24.743], [5.802, 3.881, 24.323], [5.821, 2.922, 20.597], [7.553, 1.223, 23.218], [5.556, 9.458, 18.94], [7.561, 1.525, 21.023], [4.052, 2.588, 24.69], [9.239, 2.811, 17.158], [4.057, 6.468, 23.217], [9.304, 0.104, 22.929], [4.161, 6.746, 21.057], [4.051, 5.031, 24.749], [7.687, 9.184, 20.457], [2.297, 2.627, 22.738], [0.557, 5.027, 24.753], [9.299, 7.881, 22.738], [5.806, 0.105, 22.926], [7.634, 4.044, 20.774], [2.565, 6.632, 15.122], [5.834, 6.883, 19.031], [2.325, 2.968, 20.597], [7.523, 6.71, 21.057], [0.524, 4.062, 20.653], [5.806, 9.133, 24.315], [5.8, 2.631, 22.735], [4.097, 5.535, 19.379], [7.552, 5.032, 24.753], [9.284, 2.882, 20.618], [5.825, 4.37, 19.064], [0.547, 2.585, 24.694], [9.301, 3.882, 24.328], [5.793, 8.19, 20.587], [5.805, 5.352, 22.933], [5.639, 1.614, 19.089], [7.554, 6.471, 23.223], [2.264, 9.636, 19.188], [4.053, 9.28, 20.943], [2.307, 9.13, 24.316], [0.558, 6.465, 23.221], [0.611, 0.316, 19.35], [0.32, 9.292, 20.653], [2.313, 7.877, 22.731], [7.546, 2.589, 24.696], [4.061, 7.838, 24.689], [9.305, 5.355, 22.941], [2.272, 8.219, 20.671], [4.053, 1.219, 23.216], [0.71, 5.586, 19.253], [0.588, 6.741, 21.102], [9.241, 4.169, 18.71], [0.543, 1.494, 21.055], [0.562, 7.836, 24.688], [2.125, 9.327, 16.191], [2.305, 5.349, 22.931], [9.304, 9.134, 24.321], [4.061, 4.048, 20.856], [9.43, 6.7, 19.167], [0.555, 10.276, 24.746], [7.551, 5.521, 19.328], [4.025, 0.225, 19.423], [3.969, 1.52, 21.063], [2.302, 0.101, 22.927], [0.553, 1.217, 23.22], [2.303, 3.881, 24.323], [2.203, 1.661, 19.017], [5.806, 7.88, 22.731], [6.945, 6.334, 15.115], [0.708, 7.791, 15.546], [9.38, 1.632, 19.006], [3.193, 0.832, 15.132], [9.44, 6.464, 15.609], [3.758, 0.409, 17.372], [8.356, 4.215, 15.921], [4.616, 9.169, 15.791], [8.402, 0.934, 16.697], [8.122, 5.77, 15.91], [0.501, 2.46, 16.675], [7.642, 9.156, 17.089], [8.918, 9.934, 16.708], [2.429, 4.294, 18.949], [2.94, 4.298, 16.039], [2.605, 2.331, 16.77], [7.36, 0.282, 19.023], [7.613, 6.104, 17.358], [1.327, 6.0, 17.12], [3.438, 10.114, 16.035], [9.649, 9.486, 15.486], [2.708, 5.767, 16.363], [6.046, 8.023, 12.756], [5.884, 7.652, 16.791]]}, "structure_after_r2SCAN": {"cell_angstrom": [10.5, 10.5, 30.0], "elements": "O O O O O O Si O O O O Si O Si O O O O O O Si Si O O O Si O O Si Si O O Si O O O Si Si O O O Si O Si O Si O O O O O Si Si Si O O Si Si O Si O Si O Si O O O Si O O O Si O O O Hf O O O Hf Hf Hf O O O Hf Hf O O O O O O O O O O O Hf O O Hf O Hf O Hf O O Hf Hf O O Hf O O Hf Hf Hf O O O O O Hf Hf Hf O O O O O O Hf O O O Hf Hf O O Hf Hf O O O Gd O O O O O O O P O O P O O Gd Gd O O P O P O Gd", "tags": "100011010110110101000100011010111101001101001011100110001101101100100010121122221211212212122221111112212112212121122112222121111212211211122212111111111111111111111111", "positions_angstrom": [[0.109, 5.498, 12.561], [0.661, 9.747, 8.223], [6.392, 0.08, 5.958], [7.056, 6.276, 7.848], [9.259, 1.082, 11.814], [6.582, 4.415, 9.692], [3.548, 4.322, 8.47], [1.211, 0.245, 12.596], [1.014, 5.761, 5.6], [1.806, 9.155, 10.61], [7.189, 5.67, 11.931], [2.032, 4.522, 5.899], [4.046, 6.828, 11.695], [6.561, 9.359, 10.002], [0.21, 8.219, 6.105], [8.624, 2.096, 9.502], [8.786, 9.761, 6.948], [3.628, 5.366, 9.674], [6.623, 9.384, 8.372], [3.448, 2.837, 9.117], [7.683, 5.137, 8.778], [4.679, 8.279, 11.984], [4.848, 4.446, 7.5], [6.923, 8.059, 6.022], [3.56, 4.6, 5.247], [10.339, 6.02, 9.55], [5.006, 4.299, 11.738], [0.083, 6.417, 8.011], [1.563, 10.261, 9.46], [8.781, 2.547, 7.972], [7.438, 8.098, 10.563], [2.499, 4.694, 11.978], [1.908, 9.319, 12.21], [3.452, 9.127, 12.691], [0.452, 0.403, 5.844], [0.637, 2.87, 12.06], [10.4, 6.648, 6.401], [6.131, 1.59, 6.525], [0.633, 4.695, 10.09], [8.893, 7.559, 12.611], [1.228, 3.154, 5.45], [0.953, 4.403, 11.676], [7.602, 1.926, 7.084], [0.953, 1.858, 6.411], [0.157, 7.206, 10.61], [5.069, 4.354, 5.894], [8.768, 5.762, 9.782], [5.069, 9.081, 10.61], [7.275, 2.86, 11.639], [2.431, 1.623, 7.02], [10.278, 2.245, 7.465], [0.362, 1.319, 11.686], [8.003, 1.581, 10.905], [3.51, 1.493, 8.213], [5.62, 2.829, 5.573], [5.017, 1.381, 7.679], [7.402, 7.289, 12.006], [6.562, 4.298, 11.319], [8.871, 6.285, 5.915], [3.813, 5.298, 11.29], [0.822, 1.032, 10.15], [7.275, 6.494, 6.256], [4.729, 6.362, 16.982], [10.377, 7.076, 12.211], [2.263, 4.556, 7.511], [8.531, 4.134, 7.84], [7.048, 0.307, 10.598], [10.399, 9.663, 6.777], [6.222, 5.468, 5.501], [3.064, 0.186, 9.022], [1.02, 8.077, 12.914], [7.186, 9.444, 6.837], [3.156, 6.988, 19.03], [4.876, 10.468, 24.425], [10.648, 9.962, 17.71], [10.103, 8.145, 20.381], [10.112, 2.821, 22.424], [8.372, 8.028, 24.38], [8.378, 10.47, 24.428], [6.623, 4.069, 24.008], [6.632, 3.107, 20.305], [8.374, 1.41, 22.903], [6.356, 9.622, 18.642], [8.381, 1.712, 20.719], [4.873, 2.775, 24.375], [10.022, 2.973, 16.888], [4.878, 6.655, 22.902], [10.125, 0.291, 22.614], [4.978, 6.925, 20.766], [4.872, 5.218, 24.433], [8.498, 9.332, 20.153], [3.118, 2.815, 22.423], [1.378, 5.215, 24.438], [10.12, 8.069, 22.422], [6.627, 0.292, 22.611], [8.446, 4.218, 20.495], [3.363, 6.801, 14.861], [6.636, 7.047, 18.76], [3.14, 3.129, 20.296], [8.36, 6.883, 20.758], [1.335, 4.226, 20.346], [6.627, 9.32, 24.0], [6.621, 2.818, 22.42], [4.912, 5.702, 19.112], [8.373, 5.22, 24.437], [10.095, 3.069, 20.323], [6.643, 4.552, 18.803], [1.368, 2.773, 24.378], [10.122, 4.07, 24.012], [6.605, 8.362, 20.29], [6.626, 5.539, 22.618], [6.424, 1.798, 18.81], [8.375, 6.658, 22.908], [3.072, 9.825, 18.935], [4.875, 9.45, 20.639], [3.128, 9.317, 24.0], [1.379, 6.652, 22.905], [1.416, 0.489, 19.081], [1.121, 9.463, 20.359], [3.134, 8.064, 22.416], [8.367, 2.777, 24.38], [4.882, 8.026, 24.373], [10.126, 5.543, 22.625], [3.085, 8.398, 20.379], [4.874, 1.406, 22.9], [1.537, 5.754, 18.978], [1.4, 6.919, 20.804], [10.006, 4.327, 18.435], [1.368, 1.668, 20.763], [1.383, 8.023, 24.372], [2.865, 9.457, 16.027], [3.126, 5.537, 22.615], [10.126, 9.322, 24.005], [4.874, 4.214, 20.562], [10.269, 6.872, 18.858], [1.376, 10.464, 24.431], [8.368, 5.685, 19.053], [4.833, 0.388, 19.128], [4.764, 1.691, 20.762], [3.123, 0.289, 22.612], [1.374, 1.405, 22.905], [3.124, 4.069, 24.008], [2.993, 1.833, 18.715], [6.627, 8.068, 22.416], [7.612, 6.39, 14.888], [1.439, 7.877, 15.361], [10.234, 1.818, 18.719], [3.898, 0.912, 14.852], [10.122, 6.569, 15.292], [4.565, 0.531, 17.084], [9.063, 4.321, 15.663], [5.329, 9.289, 15.485], [9.218, 1.094, 16.44], [8.824, 5.863, 15.646], [1.273, 2.714, 16.363], [8.437, 9.318, 16.803], [9.714, 10.095, 16.445], [3.25, 4.47, 18.682], [3.76, 4.464, 15.737], [3.394, 2.471, 16.446], [8.174, 0.463, 18.734], [8.4, 6.242, 17.098], [2.136, 6.111, 16.845], [4.168, 10.223, 15.784], [10.439, 9.651, 15.225], [3.525, 5.916, 16.078], [6.107, 7.989, 12.758], [6.637, 7.814, 16.531]]}, "run_times": ["melt and quench of 2 cells with the learned potential PET-MAD, 64 runs (168 atoms): 2,026 to 5,715 s each on 4 vCPUs (AMD EPYC, Intel Xeon).", "r²SCAN relaxation in VASP, 127 runs (168 atoms): 1,042 to 12,945 s each on 16 vCPUs (AMD EPYC, Intel Xeon).", "HSE06 single point in VASP, 4 runs (168 atoms): 2,112 to 3,821 s each on 16 vCPUs (AMD EPYC)."]}